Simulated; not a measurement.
{"formula": "Ba2Zr7O16", "space_group": "R-3", "property": "surface energy and band edges", "of": {"face": "(1 1 -2 3)", "termination": "2 O, with 3 O at 0.11 Å beneath it as cut"}, "method": {"name": "r²SCAN on a slab, with HSE06 for the band edges that are marked so", "program": "dft", "known_error": "In our tests on ten faces, ionisation energies were on average 0.4 eV off in HSE06 and 0.8 in r²SCAN, and up to 1.1 and 1.7 too low (MgO), and seven faces' affinities 0.3 and 0.4 eV off on average, and up to 0.9 and 1.2; the surface energy is untested."}, "notes": ["The band edges are the crystal's own, and leave out the face's states in the gap.", "The cut breaks 11.1 Zr–O (2.10 to 2.34 Å) and 3.7 Ba–O (2.68 to 2.71 Å) bonds per nm², for the two new faces together.", "The slab is bare and stoichiometric. A learned potential (PET-OMat) chose its cut and starting positions, from which r²SCAN relaxed it, with its middle held. A reconstruction may have been missed.", "The remaining notes are on the crystal's structure and ground state.", "The gap in r²SCAN is typically 20 to 30% too narrow, by our tests."], "structure": {"cell": {"a": 6.479, "c": 27.197}, "sites": [["Ba", "6c", 0, 0, 0.3337], ["Zr", "3a", 0, 0, 0], ["Zr", "18f", 0.0021, 0.3689, 0.8837], ["O", "6c", 0, 0, 0.2342], ["O", "6c", 0, 0, 0.4315], ["O", "18f", 0.0054, 0.2693, 0.9551], ["O", "18f", 0.0132, 0.2889, 0.1374]], "relaxed_in": "r²SCAN", "starting_structure": "a calculated one from the Materials Project", "slab": {"atoms": 150, "thickness_A": 18.3, "surface_cell": {"a": 9.81, "b": 11.22, "gamma": 79.0}}}, "values": {"surface_energy_J_per_m2": 0.85, "ionisation_energy_eV": 6.49, "electron_affinity_eV": 2.14, "ionisation_energy_hse06_eV": 7.19, "electron_affinity_hse06_eV": 1.77, "gap_at_face_eV": 4.1, "filled_surface_states_above_valence_top_eV": 0.24, "tensile_surface_stress_averaged_over_directions_N_per_m": 2.6, "outer_atoms_move_out_from_slab_middle_A": {"O": -0.07}}, "ground_state": {"method": "r²SCAN", "program": "dft", "energy_above_hull_meV_per_atom": 34, "magnetic_order": "none"}, "run_times": {"this_property": ["The learned potential PET-OMat, first guess at the structure, which DFT may not use (25 atoms): 11 s on 4 vCPUs (Intel Xeon).", "The learned potential PET-OMat, screening and relaxations of candidate slabs, 4 runs: from 3.6 min (at most 128 atoms, 1 face) to 6.7 min (at most 128 atoms, 13 faces) on 16 vCPUs, summing to 22 min.", "r²SCAN relaxation in a fixed cell (100 atoms, 4 k-points, cell with vacuum, 8 steps): 1.9 min on 16 vCPUs (AMD EPYC).", "r²SCAN single point, 2 runs: 70 s (25 atoms, 48 k-points) and 3.9 min (100 atoms, 6 k-points, cell with vacuum) on 4 vCPUs (Intel Xeon).", "r²SCAN relaxation in a fixed cell, 5 runs (cell with vacuum): from 23 s (50 atoms, 9 k-points, 7 steps) to 1.8 min (150 atoms, 4 k-points, 9 steps) on 16 vCPUs, summing to 3.6 min.", "r²SCAN single point, 7 runs (cell with vacuum): from 13 s (50 atoms, 4 k-points) to 68 s (150 atoms, 6 k-points) on 16 vCPUs (AMD EPYC), summing to 3.7 min.", "r²SCAN single point, 3 runs: from 18 s (25 atoms, 48 k-points) to 30 s (25 atoms, 60 k-points) on 4 vCPUs (AMD EPYC), summing to 73 s.", "r²SCAN single point with band energies, 3 runs (cell with vacuum): from 56 s (75 atoms, 16 k-points, bands at 20 k-points) to 2.7 min (150 atoms, 6 k-points, bands at 14 k-points) on 16 vCPUs (AMD EPYC), summing to 4.8 min.", "r²SCAN single point with band energies (25 atoms, 25 k-points, bands at 1 k-point): 9 s on 4 vCPUs (AMD EPYC).", "HSE06 single point with band energies (25 atoms, 25 k-points, bands at 4 k-points): 32 s on 16 vCPUs (Intel Xeon).", "HSE06 single point, 3 runs (4 k-points, cell with vacuum): from 35 s (50 atoms) to 3.0 min (100 atoms) on 16 vCPUs (AMD EPYC), summing to 4.5 min.", "Together these used 11 vCPU-hours.", "These runs were for 3 cuts of its faces together."]}}